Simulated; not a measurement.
{"reaction": "[Mn(HO₂)₂(H₂O)₄] + HO₂⁻ ⇌ [Mn(HO₂)₃(H₂O)₃]⁻ + H₂O", "what": "Binding of HO₂⁻, to give Mn(II) with 3 × peroxide, at a net charge of −1", "ligand": {"name": "peroxide", "as_a_neutral_molecule": "H₂O₂", "SMILES_without_its_movable_protons,_and_with_its_donors_numbered": "[O-:1][O-:2]"}, "about": "An equilibrium in water at 25 °C and infinite dilution, of the sort that decides what wet etches, cleans and polishes dissolve and keep in solution. A complex here has one central atom, and is given in its lowest form found, with whatever number of bound waters that has. Ions and ligands are crossed to fill series, so many of these species would really precipitate, polymerise or react further, or form too slowly to be seen, and none of that is considered.", "series": ["Binding of HO₂⁻, to give M(II) with 3 × peroxide, at a net charge of −1", "Binding of L, with a charge of −1, to give Mn(II) with 3 × L, at a net charge of −1", "Binding of HO₂⁻, to give Mn(II) with n × peroxide, at a net charge of +2 − n"], "method": {"solvent": "There are two models of the water, both inside a continuum. The fuller one gives each solute 12 explicit outer waters, beyond any that are bound to its centre. The other has no outer waters. The continuum has no hydrogen bonds, and hydrates small or highly charged ions too weakly, so without outer waters a reaction that neutralises charge is often too favourable by many powers of ten.", "structures": "The learned potential OrbMol-v2, with a cheap continuum and corrections from DFT, searched the number of bound waters, the donors, the protons' places, the shape and the conformation. The lowest forms were then relaxed in B3LYP-D4 by PySCF, in C-PCM water with SMD's radii, with def2-SVP on H to F, def2-TZVP on heavier atoms (less the main groups' f functions), and diffuse functions on N, chalcogens and halogens. They were ranked by their free energy in ωB97M-V, the main method, less 8 kJ/mol for each bound water, which is our estimate of its gain from outer waters. The lowest was given outer waters, as were any close second and any likely form with one or two more bound waters, which may last only among outer ones. The lowest of those was then taken, by that method and the potential's vibrations, or by DFT's own where those were in doubt. It's used in every method. The model with no outer waters uses the form from which that cluster was begun, which needn't be its own lowest. Except under its clusters, a species is described below as it is with no outer waters.", "outer_waters": "The learned potential searched about 250 arrangements of the outer waters on that form, and B3LYP-D4 relaxed the whole of the likeliest cluster in which the solute keeps its protons and ligands. Its vibrations are from one-sided differences of DFT's forces, less the potential's estimate of their anharmonic error. A solute X has the chemical potential of X(H₂O)₁₂, less that of (H₂O)₁₂ at a twelfth of the liquid's concentration. One minimum so stands for the liquid's many arrangements. Bound waters may come off as it relaxes, which leaves more than 12 outer ones, and those further ones are subtracted at water's own chemical potential. The solute's conformation isn't searched again among the waters, so it may keep an inner hydrogen bond that they would really open. A free ligand, or an ion with only water's ligands, usually has the mean of two or three independent searches. Any CCSD(T) value with outer waters is ωB97M-V's, plus what CCSD(T) changes in the reaction without them, in which each proton is for this counted as H₃O⁺ less H₂O. There is none if a species has another form among the waters.", "free_energies": "All methods share the terms for nuclear motion: a rigid rotor with B3LYP-D4's unscaled harmonic vibrations, from differences of its forces, with Grimme's free-rotor entropy for modes under about 100 cm⁻¹. Small imaginary wavenumbers, which waters' nearly free turns often give, count as real. The terms include the spin's multiplicity and the symmetry number, which for a complex and its clusters is that of its donors on the nearest ideal polyhedron, halved if it's chiral and its ligand isn't. A linear complex has the whole molecule's, if that is larger. Other forms, conformers and orbital degeneracy aren't counted. Solutes are at 1 mol/L, and water is the pure liquid.", "stand_ins": "So it searched again, with a closed-shell element standing in for the centre, for the forms and outer waters of [Mn(HO₂)₃(H₂O)₃]⁻. DFT relaxed both results with the real element, and the second was taken if it was clearly lower or a new form.", "energies": "Final energies are single points by PySCF, in the def2-TZVPD basis with density fitting, in SMD's continuum of water at 25 °C, with SMD18's radii for Br and I and at least 2 Å for each metal. Elements past Kr have def2's scalar-relativistic core potentials, and there is no other relativity, no spin–orbit coupling and no counterpoise correction. The second continuum is C-PCM, with 1.2 times the van der Waals radii (1.32 Å for H, and at least 2.4 Å for metals) and no surface tensions. The values in a vacuum are on the same structures. There most ions with two or more negative charges don't bind their last electrons, which only the basis holds in. Open shells are unrestricted. Several fillings of the centre's open shell were tried where its levels lie close.", "water": "With outer waters, a water molecule's chemical potential is the step from (H₂O)₁₂ to (H₂O)₁₃, by the means of about 16 searches of each. Without them, it's that of one molecule in the continuum, at 55.34 mol/L.", "properties": "Charges, spins and Wiberg's bond orders are of ωB97M-V's orbitals in SMD, in intrinsic atomic orbitals that are built on the free atoms' Hartree–Fock orbitals. The frontier levels are that calculation's too, where the lowest empty one is often a diffuse state, and the dipole is about the centre of mass.", "tests": "Of 464 species that were searched again with twice the starts, 13 came out over 14 kJ/mol lower with outer waters, which is 2.5 powers of ten in a constant, and 13 as much higher. The largest fall was 25 kJ/mol. Of 925 searches of outer waters on ions that had several, 1 ended over 25 kJ/mol above their middle one, or the lower of two. Such a stray is left out, but wouldn't be noticed in a complex with a ligand, which nearly always has only one. In 189 reactions with no outer waters, ωB97M-V/def2-QZVPPD was 2.9 kJ/mol from the main method on average (4.2% of their free energies' mean size). In 189 reactions with no outer waters, ωB97M-V by Psi4 was 0.9 kJ/mol from the main method on average (1.3% of their free energies' mean size).", "runs": "The runs below include those on rival forms, whose warnings needn't apply to the forms that are used."}, "results": [{"model": "with 12 outer waters", "equation": "[Mn(HO₂)₂(H₂O)₄] + HO₂⁻ ⇌ [Mn(HO₂)₃(H₂O)₃]⁻ + H₂O", "known_error": "Against 553 binding constants that were measured, or follow from measured constants, ωB97M-V's values with 12 outer waters were 2.5 powers of ten off on average (50% of their mean size), with a mean error of +1.8. The other methods' average misses were: PBE0-D3(BJ) 3.3, r²SCAN-D4 2.9, CCSD(T) 2.5 (on 131). Between like-charged cases that differ only in the ion or the ligand, the 2741 changes were off by 67% of their measured mean size, and 92% of the 1754 of a power of ten or more had the right sign. Within one oxidation state, the 2708 changes were off by 67% of their measured mean size, and 92% of the 1736 of a power of ten or more had the right sign. The check of ωB97M-V, whose marks were 2 powers of ten, 50% and 85%, was missed. For the 172 with a ligand that we class, like this one, as binding by two donors, the mean error was +2.3, with a standard deviation of 1.8. For the 16 with this case's charges, the mean error was −0.1, with a standard deviation of 2.0. For the 22 with this ion, the mean error was +1.9, with a standard deviation of 3.3. Too few have this ligand to give an error for those.", "scatter": "Independent searches of one solute's outer waters scatter by about 6 kJ/mol, which here is a standard deviation of about 1.5 in the value.", "log₁₀ K of binding": {"ωB97M-V": 1.3, "PBE0-D3(BJ)": 1.5, "r²SCAN-D4": 1.1}, "agreement": "The 3 methods agree in sign, and span 0.4, or 31% of ωB97M-V's value. They share the structures and the model of the water, whose errors aren't in that spread."}, {"model": "with no outer waters", "equation": "[Mn(HO₂)₂(H₂O)₄] + HO₂⁻ ⇌ [Mn(HO₂)₃(H₂O)₃]⁻ + H₂O", "known_error": "Against 553 binding constants that were measured, or follow from measured constants, ωB97M-V's values with no outer waters were 9.3 powers of ten off on average (185% of their mean size), with a mean error of +9.3. The other methods' average misses were: PBE0-D3(BJ) 10.0, r²SCAN-D4 10.1, LC-ωPBE-D3(BJ) 10.4, CCSD(T) 9.1 (on 188). Between like-charged cases that differ only in the ion or the ligand, the 2741 changes were off by 121% of their measured mean size, and 93% of the 1754 of a power of ten or more had the right sign. Within one oxidation state, the 2708 changes were off by 120% of their measured mean size, and 93% of the 1736 of a power of ten or more had the right sign. The check of ωB97M-V, whose marks were 2 powers of ten, 50% and 85%, was missed. For the 172 with a ligand that we class, like this one, as binding by two donors, the mean error was +9.8, with a standard deviation of 4.6. For the 16 with this case's charges, the mean error was +8.7, with a standard deviation of 4.2. For the 22 with this ion, the mean error was +7.7, with a standard deviation of 5.3. Too few have this ligand to give an error for those.", "log₁₀ K of binding": {"ωB97M-V": 4.7, "PBE0-D3(BJ)": 5.5, "r²SCAN-D4": 6.9, "LC-ωPBE-D3(BJ)": 4.6}, "agreement": "The 4 methods agree in sign, and span 2.3, or 49% of ωB97M-V's value. They share the structures and the model of the water, whose errors aren't in that spread.", "in_another_continuum": {"ωB97M-V in C-PCM": 8.7}}], "free_energy's_parts_kJ_per_mol": {"ωB97M-V energy in a vacuum": -231.0, "ωB97M-V SMD solvation": 176.5, "B3LYP-D4 nuclear motion, with spin and symmetry": 27.8, "total with no outer waters": -26.7, "ωB97M-V change to the model with outer waters": 19.1, "total with 12 outer waters": -7.6}, "species": [{"species": "[Mn(HO₂)₂(H₂O)₄]", "spin": "sextet", "spins_tried": ["sextet"], "ωB97M-V_⟨S²⟩": 8.753, "coordination_number": 6, "shape": "octahedral", "opposite_each_other": ["H₂O and H₂O", "H₂O and O of HO₂", "H₂O and O of HO₂"], "bonds_to_the_centre": [{"donor": "O of HO₂", "B3LYP-D4_lengths_Å": [2.086, 2.092], "ωB97M-V_bond_orders": [0.27, 0.26]}, {"donor": "H₂O", "B3LYP-D4_lengths_Å": [2.28, 2.283, 2.325, 2.326], "ωB97M-V_bond_orders": [0.13, 0.13, 0.12, 0.11]}], "ωB97M-V_charges_e": {"Mn": 1.42, "HO₂, on average": -0.78, "H₂O, on average": 0.03}, "ωB97M-V_spin_on_the_centre": 4.77, "the_ligands'_movable_protons_are_on": {"O": 2}, "most_positive_proton": {"on": "O", "ωB97M-V_charge_e": 0.428, "B3LYP-D4_bond_length_Å": 0.971}, "ωB97M-V_levels_eV": {"highest filled": -8.226, "lowest empty": 0.622}, "ωB97M-V_dipole_D": 11.96, "ωB97M-V_SMD_solvation_energy_kJ_per_mol": -186.2, "B3LYP-D4_zero_point_energy_kJ_per_mol": 337.7, "symmetry_number": 2, "searched": {"relaxations by the learned potential": 528, "constitutions ranked by DFT": 75, "forms that DFT began to relax": 19}, "other_forms": [{"form": "[Mn(HO₂)₂(H₂O)₃]", "spin": "sextet", "shape": "trigonal bipyramidal", "donors": {"O of HO₂": 2, "H₂O": 3}, "the_ligands'_movable_protons_are_on": {"O": 2}, "free_energy_above_it_with_no_outer_waters_kJ_per_mol": {"ωB97M-V": 0.7, "PBE0-D3(BJ)": -5.8, "r²SCAN-D4": -1.0, "LC-ωPBE-D3(BJ)": -6.4}}, {"form": "[Mn(HO₂)(H₂O₂)(OH)(H₂O)₂]", "spin": "sextet", "shape": "trigonal bipyramidal", "donors": {"O of HO₂": 1, "OH of H₂O₂": 1, "H₂O": 2, "OH": 1}, "the_ligands'_movable_protons_are_on": {"O": 2, "O, bound to the centre": 1}, "free_energy_above_it_with_no_outer_waters_kJ_per_mol": {"ωB97M-V": 7.8, "PBE0-D3(BJ)": -2.4, "r²SCAN-D4": 4.9, "LC-ωPBE-D3(BJ)": -3.5}}], "its_clusters_with_outer_waters": [{"hydrogen_bonds_given_to_the_outer_waters": 8, "hydrogen_bonds_taken_from_them": 7, "ωB97M-V_charge_on_them_e": 0.01, "B3LYP-D4_bonds_to_the_centre_Å": {"O of HO₂": [2.098, 2.14], "H₂O": [2.292, 2.293, 2.294, 2.302]}, "ωB97M-V_chemical_potential_less_that_with_no_outer_waters_kJ_per_mol": -31.7}]}, {"species": "HO₂⁻", "spin": "singlet", "the_ligands'_movable_protons_are_on": {"O": 1}, "most_positive_proton": {"on": "O", "ωB97M-V_charge_e": 0.394, "B3LYP-D4_bond_length_Å": 0.971}, "ωB97M-V_most_negative_donor's_charge_e": -0.85, "ωB97M-V_levels_eV": {"highest filled": -8.121, "lowest empty": 1.699}, "ωB97M-V_dipole_D": 3.72, "ωB97M-V_SMD_solvation_energy_kJ_per_mol": -365.7, "B3LYP-D4_zero_point_energy_kJ_per_mol": 34.9, "symmetry_number": 1, "searched": {"relaxations by the learned potential": 88, "constitutions ranked by DFT": 1, "forms that DFT began to relax": 3}, "its_clusters_with_outer_waters": [{"hydrogen_bonds_given_to_the_outer_waters": 1, "hydrogen_bonds_taken_from_them": 5, "ωB97M-V_charge_on_them_e": -0.4, "ωB97M-V_chemical_potential_less_that_with_no_outer_waters_kJ_per_mol": -34.4}, {"hydrogen_bonds_given_to_the_outer_waters": 1, "hydrogen_bonds_taken_from_them": 5, "ωB97M-V_charge_on_them_e": -0.4, "ωB97M-V_chemical_potential_less_that_with_no_outer_waters_kJ_per_mol": -32.3}, {"hydrogen_bonds_given_to_the_outer_waters": 1, "hydrogen_bonds_taken_from_them": 4, "ωB97M-V_charge_on_them_e": -0.36, "ωB97M-V_chemical_potential_less_that_with_no_outer_waters_kJ_per_mol": -36.6}]}, {"species": "[Mn(HO₂)₃(H₂O)₃]⁻", "spin": "sextet", "spins_tried": ["sextet"], "ωB97M-V_⟨S²⟩": 8.753, "coordination_number": 6, "shape": "distorted octahedral", "opposite_each_other": ["H₂O and H₂O", "H₂O and O of HO₂", "O of HO₂ and OH of HO₂"], "bonds_to_the_centre": [{"donor": "O of HO₂", "B3LYP-D4_lengths_Å": [2.081, 2.092], "ωB97M-V_bond_orders": [0.27, 0.26]}, {"donor": "OH of HO₂", "B3LYP-D4_lengths_Å": [2.405], "ωB97M-V_bond_orders": [0.1]}, {"donor": "H₂O", "B3LYP-D4_lengths_Å": [2.271, 2.293, 2.322], "ωB97M-V_bond_orders": [0.14, 0.13, 0.12]}], "ωB97M-V_charges_e": {"Mn": 1.41, "HO₂, on average": -0.78, "H₂O, on average": -0.02}, "ωB97M-V_spin_on_the_centre": 4.76, "the_ligands'_movable_protons_are_on": {"O": 2, "O, bound to the centre": 1}, "most_positive_proton": {"on": "O", "ωB97M-V_charge_e": 0.418, "B3LYP-D4_bond_length_Å": 0.97}, "ωB97M-V_levels_eV": {"highest filled": -7.896, "lowest empty": 0.818}, "ωB97M-V_dipole_D": 6.98, "ωB97M-V_SMD_solvation_energy_kJ_per_mol": -344.5, "B3LYP-D4_zero_point_energy_kJ_per_mol": 321.8, "symmetry_number": 1, "searched": {"relaxations by the learned potential": 1320, "constitutions ranked by DFT": 141, "forms that DFT began to relax": 35}, "other_forms": [{"form": "[Mn(HO₂)₃(H₂O)₂]⁻", "spin": "sextet", "shape": "trigonal bipyramidal", "donors": {"O of HO₂": 3, "H₂O": 2}, "the_ligands'_movable_protons_are_on": {"O": 3}, "free_energy_above_it_with_no_outer_waters_kJ_per_mol": {"ωB97M-V": -9.2, "PBE0-D3(BJ)": -10.6, "r²SCAN-D4": -3.0, "LC-ωPBE-D3(BJ)": -14.1}}, {"form": "[Mn(HO₂)₂(H₂O₂)(OH)(H₂O)]⁻", "spin": "sextet", "shape": "trigonal bipyramidal", "donors": {"O of HO₂": 2, "OH of H₂O₂": 1, "OH": 1, "H₂O": 1}, "the_ligands'_movable_protons_are_on": {"O": 3, "O, bound to the centre": 1}, "free_energy_above_it_with_no_outer_waters_kJ_per_mol": {"ωB97M-V": -8.8, "PBE0-D3(BJ)": -14.3, "r²SCAN-D4": -8.3, "LC-ωPBE-D3(BJ)": -17.8}}], "B3LYP-D4_harmonic_wavenumbers_cm⁻¹": "42 49 62 74 104 110 125 144 152 160 164 188 212 221 223 236 251 279 299 328 350 361 383 404 415 429 455 556 604 676 817 880 886 888 962 1069 1255 1268 1397 1587 1595 1616 2833 2938 3395 3444 3738 3747 3810 3811 3811", "B3LYP-D4_atoms_Å": "Mn 0.000 0.000 0.000; O 2.928 0.310 -0.022; O 1.736 1.046 -0.471; O 1.782 -1.533 1.672; O 0.777 -1.835 0.635; O -2.958 -0.113 -0.851; O -2.266 -0.753 0.285; O 0.027 0.440 2.280; O -0.736 -0.598 -2.064; O -1.330 1.835 -0.349; H 3.421 0.987 0.471; H 2.403 -0.946 1.175; H -2.365 -1.703 0.104; H 0.745 -0.221 2.430; H 0.409 1.296 2.528; H -0.497 0.020 -2.771; H -1.710 -0.413 -1.843; H -1.558 2.322 0.457; H -2.140 1.272 -0.578", "forms_compared_with_outer_waters": {"about": "Each is from its own search, and as DFT left it. Their free energies are by ωB97M-V and the learned potential's vibrations, and are unsure by about 10 kJ/mol. ", "forms": [{"form": "[Mn(HO₂)₃(H₂O)₃]⁻", "spin": "sextet", "shape": "octahedral", "donors": {"O of HO₂": 2, "OH of HO₂": 1, "H₂O": 3}, "the_ligands'_movable_protons_are_on": {"O": 2, "O, bound to the centre": 1}, "free_energy_kJ_per_mol": 0}, {"form": "[Mn(HO₂)₃(H₂O)₂]⁻", "spin": "sextet", "shape": "trigonal bipyramidal", "donors": {"O of HO₂": 3, "H₂O": 2}, "the_ligands'_movable_protons_are_on": {"O": 3}, "free_energy_kJ_per_mol": 4}, {"form": "[Mn(HO₂)₂(H₂O₂)(OH)(H₂O)]⁻", "spin": "sextet", "shape": "trigonal bipyramidal", "donors": {"O of HO₂": 2, "OH of H₂O₂": 1, "OH": 1, "H₂O": 1}, "the_ligands'_movable_protons_are_on": {"O": 3, "O, bound to the centre": 1}, "free_energy_kJ_per_mol": 20}, {"form": "[Mn(HO₂)₃(H₂O)₃]⁻", "spin": "sextet", "shape": "octahedral", "donors": {"O of HO₂": 3, "H₂O": 3}, "the_ligands'_movable_protons_are_on": {"O": 3}, "free_energy_kJ_per_mol": 21}]}, "its_clusters_with_outer_waters": [{"hydrogen_bonds_given_to_the_outer_waters": 6, "hydrogen_bonds_taken_from_them": 8, "ωB97M-V_charge_on_them_e": -0.27, "B3LYP-D4_bonds_to_the_centre_Å": {"O of HO₂": [2.135, 2.157], "OH of HO₂": [2.268], "H₂O": [2.244, 2.261, 2.275]}, "ωB97M-V_chemical_potential_less_that_with_no_outer_waters_kJ_per_mol": -56.0}], "the_first_cluster's_B3LYP-D4_atoms_Å": "Mn 0.000 0.000 0.000; O 2.974 0.571 0.225; O 1.757 1.224 -0.255; O 1.878 -1.355 1.836; O 1.049 -1.728 0.687; O -3.120 -0.103 -0.535; O -2.090 -0.862 0.177; O -0.205 0.429 2.225; O 0.082 -0.757 -2.111; O -1.287 1.724 -0.695; H 3.520 1.325 0.565; H 2.463 -0.669 1.426; H -2.252 -1.820 -0.073; H 0.567 -0.098 2.516; H -0.045 1.356 2.525; H 0.675 -0.132 -2.592; H -0.802 -0.704 -2.548; H -1.508 2.400 -0.003; H -2.121 1.154 -0.750; O -2.502 -0.762 -2.968; H -2.832 -0.477 -2.049; H -2.865 -0.130 -3.606; O 1.783 1.273 -2.929; H 1.879 1.308 -1.935; H 1.037 1.889 -3.105; O -0.057 -4.084 0.939; H 0.537 -4.714 0.504; H 0.415 -3.193 0.883; O 0.090 3.072 2.835; H 0.739 3.376 2.146; H 0.395 3.425 3.684; O -2.198 3.368 1.281; H -1.501 3.300 1.969; H -2.863 2.670 1.495; O -0.580 2.779 -3.113; H -0.508 3.740 -3.014; H -0.877 2.450 -2.227; O 1.747 3.608 0.791; H 1.465 4.261 0.134; H 1.697 2.702 0.335; O -3.973 1.271 1.567; H -3.729 0.739 0.750; H -4.906 1.502 1.455; O -2.316 -3.475 -3.136; H -2.397 -2.490 -3.182; H -1.436 -3.670 -3.493; O 4.348 2.789 1.116; H 3.507 3.302 1.089; H 4.587 2.740 2.054; O -2.391 -3.442 -0.356; H -2.300 -3.552 -1.331; H -1.543 -3.762 0.041; O 3.055 -2.016 -1.104; H 3.391 -1.113 -0.970; H 2.270 -2.020 -0.494"}], "run_times": ["a search by a learned potential (OrbMol-v2, with a cheap continuum), with single points by B3LYP-D4 in C-PCM water in PySCF, 3 runs (3 to 22 atoms): 18 to 268 s each on 8 vCPUs (AMD EPYC, Intel Xeon).", "relaxation of the likeliest forms by B3LYP-D4 in C-PCM water, in PySCF, 7 runs (16 to 22 atoms): 281 to 860 s each on 8 vCPUs (AMD EPYC, Intel Xeon).", "a search by a learned potential (OrbMol-v2, with a cheap continuum), with single points and forces by B3LYP-D4 in C-PCM water in PySCF, 2 runs (19 to 22 atoms): 471 to 728 s each on 8 vCPUs (AMD EPYC).", "relaxation of the likeliest forms by B3LYP-D4 in C-PCM water, in PySCF, 2 runs (3 atoms): 17 to 31 s each on 4 vCPUs (AMD EPYC).", "vibrations by B3LYP-D4 in C-PCM water, in PySCF, 2 runs (3 atoms): 5 to 7 s each on 4 vCPUs (AMD EPYC).", "def2-TZVPD single points in PySCF, in four functionals in SMD water, and in ωB97M-V also in C-PCM and a vacuum, 22 runs (3 to 19 atoms): 11 to 788 s each on 4 vCPUs (AMD EPYC, Intel Xeon).", "vibrations by B3LYP-D4 in C-PCM water, in PySCF, 6 runs (16 to 19 atoms): 228 to 395 s each on 16 vCPUs (AMD EPYC, Intel Xeon).", "a search of outer waters by a learned potential (OrbMol-v2, with a cheap continuum), 8 runs (39 to 55 atoms): 479 to 1,002 s each on 32 vCPUs (AMD EPYC, Intel Xeon).", "relaxation with outer waters by B3LYP-D4 in C-PCM water, in PySCF, 12 runs (39 to 55 atoms): 289 to 1,951 s each on 16 vCPUs (AMD EPYC, Intel Xeon).", "vibrations with outer waters by B3LYP-D4 in C-PCM water, in PySCF, 10 runs (39 to 55 atoms): 663 to 2,986 s each on 32 vCPUs (AMD EPYC, Intel Xeon).", "def2-TZVPD single points in PySCF, in three functionals in SMD water, 3 runs (55 atoms): 998 to 1,170 s each on 32 vCPUs (AMD EPYC, Intel Xeon).", "def2-TZVPD single points in PySCF, in three functionals in SMD water, 3 runs (39 atoms): 1,070 to 1,214 s each on 8 vCPUs (AMD EPYC).", "a search by a learned potential (OrbMol-v2, with a cheap continuum), with single points by B3LYP-D4 in C-PCM water in PySCF (22 atoms): 274 s on 16 vCPUs (AMD EPYC).", "a search by a learned potential (OrbMol-v2, with a cheap continuum), with single points and forces by B3LYP-D4 in C-PCM water in PySCF, 2 runs (19 to 22 atoms): 322 to 421 s each on 16 vCPUs (AMD EPYC).", "relaxation of the likeliest forms by B3LYP-D4 in C-PCM water, in PySCF, 2 runs (22 atoms): 267 to 427 s each on 16 vCPUs (AMD EPYC).", "a search by a learned potential (OrbMol-v2, with a cheap continuum and a closed-shell stand-in for the centre), with single points by B3LYP-D4 in C-PCM water in PySCF (16 atoms): 176 s on 16 vCPUs (Intel Xeon).", "a search by a learned potential (OrbMol-v2, with a cheap continuum and a closed-shell stand-in for the centre), with single points and forces by B3LYP-D4 in C-PCM water in PySCF, 2 runs (19 to 22 atoms): 273 to 510 s each on 16 vCPUs (AMD EPYC).", "a search for forms with more bound waters by a learned potential (OrbMol-v2, with a cheap continuum), with single points by B3LYP-D4 in C-PCM water in PySCF (19 atoms): 67 s on 8 vCPUs (AMD EPYC).", "a search of outer waters by a learned potential (OrbMol-v2, with a cheap continuum), with a closed-shell stand-in for the centre, 4 runs (52 to 55 atoms): 1,143 to 1,762 s each on 32 vCPUs (AMD EPYC, Intel Xeon).", "def2-TZVPD single points in PySCF, in three functionals in SMD water, 2 runs (52 atoms): 1,259 to 1,370 s each on 16 vCPUs (AMD EPYC, Intel Xeon)."]}